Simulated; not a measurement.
{"formula": "La2MnPd4Ge3", "space_group": "P-4m2", "property": "orbital make-up of the electronic states", "method": {"name": "r²SCAN, with Löwdin's projections of the states", "program": "our DFT code", "known_error": "In our tests on 61 crystals, our DFT code and VASP agreed within 0.05 eV on a centre and 1 point on a share nine times in ten, but another choice of orbitals often changes a share by 10 to 60% of itself, and typically moves a centre by 0.1 eV, or by 0.3 for an early metal's d and 0.7 for a metal's p."}, "notes": ["Our DFT code projects the states on free atoms' orbitals, made orthogonal by Löwdin's method, and our own script averages over energy, so counts and shares are approximate.", "A shell's centre is the mean energy of the middle 80% of its filled states, over all its element's atoms, and its marks are the means around their 10% and 90% points. Its count includes its share of the bonds, so a formally empty shell has one too.", "Energies are from the Fermi level, and states are counted down to −12 eV, or −17 for La 5d, Ge 4s and Ge 4p. A shell may have gaps between its marks, so its centre is a mean and needn't be a level. Weight in a distant band can pull a mark far out, and the centre too.", "Densities of states are of both spins, and are converged to about 5%, except beside narrow peaks and in dips. Those at the Fermi level are averaged over about 0.1 eV, so beside a steep edge they take in its tail.", "The rest of the states lies in shells that aren't named, such as most elements' outer s, or in no orbital, as between the atoms. Most metals' empty p shells aren't projected on, so their neighbours' counts and shares take in part of that weight.", "The d shell of La is wide enough to take in part of the neighbours' states, so its weight in the filled states and at the Fermi level can be too high.", "The f shell of La is empty in the free atom, so its count is mixed in from other states, and its weight in the filled states and at the Fermi level depends much on the projection.", "The remaining notes are on the crystal's structure and ground state.", "r²SCAN can give a metal moments that are too large, or that the real one lacks, and can choose the wrong order."], "structure": {"cell": {"a": 4.368, "c": 10.249}, "sites": [["La", "2g", 0, 0.5, 0.2534], ["Mn", "1a", 0, 0, 0], ["Pd", "1c", 0.5, 0.5, 0.5], ["Pd", "1d", 0, 0, 0.5], ["Pd", "2g", 0, 0.5, 0.8697], ["Ge", "1b", 0.5, 0.5, 0], ["Ge", "2g", 0, 0.5, 0.6271]], "relaxed_in": "r²SCAN", "starting_structure": "a calculated one from the Alexandria database"}, "values": {"filled_shells": {"La 5d": {"electrons_per_atom": 2.1, "centre_eV": -2.4, "lower_mark_eV": -6.9, "upper_mark_eV": -0.3}, "La 4f": {"electrons_per_atom": 0.2, "centre_eV": -2.0, "lower_mark_eV": -4.9, "upper_mark_eV": -0.2}, "Mn 3d": {"electrons_per_atom": 5.4, "centre_eV": -3.5, "lower_mark_eV": -4.8, "upper_mark_eV": -1.8}, "Pd 4d": {"electrons_per_atom": 9.2, "centre_eV": -3.61, "lower_mark_eV": -4.9, "upper_mark_eV": -2.0}, "Ge 4s": {"electrons_per_atom": 1.4, "centre_eV": -8.88, "lower_mark_eV": -9.7, "upper_mark_eV": -3.4}, "Ge 4p": {"electrons_per_atom": 2.9, "centre_eV": -3.0, "lower_mark_eV": -5.2, "upper_mark_eV": -0.5}}, "states_at_the_fermi_level_per_eV_per_atom": 0.46, "mean_states_per_eV_per_atom_in_ranges_from_the_fermi_level": {"−1.5 to 0 eV": 0.55, "−0.3 to 0 eV": 0.58, "0 to 0.3 eV": 0.67, "0 to 1.5 eV": 0.51}, "shares_at_the_fermi_level_percent": {"Ge 4p": 29, "La 5d": 28, "Pd 4d": 21, "Mn 3d": 6, "La 4f": 3, "Ge 4s": 2, "the rest": 11}, "states_at_the_fermi_level_per_eV_per_atom_of_its_element": {"La 5d": 0.65, "La 4f": 0.071, "Mn 3d": 0.26, "Pd 4d": 0.24, "Ge 4s": 0.03, "Ge 4p": 0.44}}, "ground_state": {"method": "r²SCAN", "program": "our DFT code", "energy_above_hull_meV_per_atom": 40, "magnetic_order": "antiferromagnetic"}, "notes_on_the_results": {"notes": ["Within 1.5 eV of the Fermi level the density of states, per eV and atom and averaged over about 0.1 eV, is highest (0.86) at −0.70 eV. It stays above half of that from −1.18 to +0.47 eV. Within 1.5 eV of the Fermi level it is lowest (0.31) at +1.30 eV."]}, "run_times": {"this_property": ["Our DFT code, r²SCAN single point with density of states (20 atoms, 6×6×6 k-mesh, 11×11×11 k-mesh for the density of states, spin-polarised): 2.5 min on 16 vCPUs (AMD EPYC)."]}}